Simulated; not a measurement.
{"formula": "OsCl4", "space_group": "Cmmm", "property": "Raman spectrum", "method": {"name": "harmonic modes at Γ, from force constants by displacements in r²SCAN+rVV10, and Raman tensors by perturbation theory in PBEsol, with Placzek's formula for a powder's areas at 532 nm and 300 K, off resonance", "program": "The DFT code, with our own scripts for the modes, their symmetries and their areas", "known_error": "In our tests on 11 magnets with a gap, ten of them with a U, half of 62 measured Raman lines were met within 1.2%, and nine in ten within 3.8%."}, "notes": ["Strongest means of largest area. Widths aren't calculated, and a narrow line may stand taller.", "At third order the DFT code takes a magnet only in a GGA without a U, whose gap is usually far too narrow, and the response may then be several times too large. So the lines' areas, the permittivity and any longitudinal frequency are unsettled, and nothing that rests on them counts as a value.", "Only a few kinds of bond are examined in naming a mode's motion, so it may also stretch others.", "Scattering by magnons is left out.", "The values leave out spin–orbit coupling.", "The remaining notes are on the crystal's structure and ground state.", "Without a U, the gap in r²SCAN+rVV10 of a compound with moments on an open d shell can be several times too narrow.", "The magnetic orders were compared without spin–orbit coupling, which is strong on Os, and can change which is lowest.", "r²SCAN+rVV10 can choose the wrong magnetic order, or give one to a crystal that really has none."], "caution": "Some of these results are doubtful; see the notes after them.", "structure": {"cell": {"a": 7.949, "b": 8.169, "c": 3.585}, "sites": [["Os", "2a", 0, 0, 0], ["Cl", "4g", 0.2846, 0, 0], ["Cl", "4j", 0, 0.1911, 0.5]], "relaxed_in": "r²SCAN+rVV10", "starting_structure": "a calculated one from the Materials Project"}, "values": {"lines_allowed_by_symmetry": 6, "strongest_line_cm-1": null, "strongest_line_percent_of_area": null, "strongest_line_efficiency_1e-9_per_cm_per_sr": null, "total_efficiency_1e-9_per_cm_per_sr": null, "lines": [{"frequency_cm-1": 26, "symmetry": "B1g", "area_percent_of_strongest": null, "kinetic_energy_and_motion": "Cl 100%"}, {"frequency_cm-1": 129, "symmetry": "B2g", "area_percent_of_strongest": null, "kinetic_energy_and_motion": "Cl 100%"}, {"frequency_cm-1": 196, "symmetry": "B1g", "area_percent_of_strongest": null, "kinetic_energy_and_motion": "Cl 100%"}, {"frequency_cm-1": 289, "symmetry": "B3g", "area_percent_of_strongest": null, "kinetic_energy_and_motion": "Cl 100%; stretches Os–Cl"}, {"frequency_cm-1": 307, "symmetry": "Ag", "area_percent_of_strongest": null, "kinetic_energy_and_motion": "Cl 100%; stretches Os–Cl"}, {"frequency_cm-1": 376, "symmetry": "Ag", "area_percent_of_strongest": null, "kinetic_energy_and_motion": "Cl 100%; stretches Os–Cl"}], "optical_modes_by_where_symmetry_allows_them": {"Raman": "2Ag + 2B1g + B2g + B3g", "infrared": "2B1u + 2B2u + 2B3u"}, "mean_electronic_permittivity_in_PBEsol": null}, "ground_state": {"method": "r²SCAN+rVV10", "program": "dft", "energy_above_hull_meV_per_atom": 0, "magnetic_order": "antiferromagnetic"}, "notes_on_the_results": {"notes": ["Its lines under 50 cm⁻¹ aren't counted among the strongest, in the shares or in the efficiencies. They lie close to the laser's own line, and their areas go nearly as the inverse square of an unsure frequency. As calculated, and in percent of the strongest line above 50 cm⁻¹, the area is 1669 at 26 cm⁻¹.", "By the unsettled areas, the line of largest area above 50 cm⁻¹, at 196 cm⁻¹ and of symmetry B1g, has an efficiency of 6195 × 10⁻⁹ per cm and steradian, and 38% of the area of all the lines above 50 cm⁻¹. Together, they have 16458 × 10⁻⁹ per cm and steradian.", "The line at 376 cm⁻¹ is 83% as strong as the strongest, so a small error could make them change places.", "For the three strongest lines above 50 cm⁻¹ by the unsettled areas, the sites with at least 15% of the kinetic energy are: Cl2 (63%) and Cl1 (37%) in the B1g line at 196 cm⁻¹; Cl1 (87%) in the Ag line at 376 cm⁻¹; Cl1 (100%) in the B2g line at 129 cm⁻¹. An element's sites are numbered in the structure's order.", "With a least direct gap of only 0.41 eV in PBEsol, the Raman strengths are rough, and in our test a gap of 1.2 eV gave ZnO the wrong strongest line. They grow fast as a gap narrows, so any error in the gap shows in them, and a laser of 2.33 eV that is near the real gap, or above it, gives other strengths, by resonance.", "A separate calculation of its harmonic spectrum, by frozen waves, found no imaginary mode at its own wavevectors.", "The remaining notes are on the crystal's structure and ground state.", "Learned potentials relaxed some other structures of this formula and put them higher, and DFT didn't calculate them, so one may still be lower.", "By the formula's charges, its Os has four 5d electrons, and in an octahedron spin–orbit coupling usually leaves such an ion with no moment (J = 0). So the real crystal may well have no moments on Os, and no order of them. In our tests K₂OsBr₆ and Ba₂YIrO₆ kept their moments even with the coupling, though both are really non-magnetic (Warzanowski et al., doi:10.1103/PhysRevB.108.125120, 2023; and Hammerath et al., arXiv:1707.06027, 2017)."]}, "run_times": {"this_property": ["r²SCAN+rVV10 finite-difference Γ-point phonons with their ground state, 2 runs (10 atoms, spin-polarised): 79 s (108 k-points) and 3.8 min (400 k-points) on 16 vCPUs.", "PBEsol single point, 2 runs (10 atoms, spin-polarised): 4 s (40 k-points) and 7 s (192 k-points) on 4 vCPUs (AMD EPYC).", "PBEsol DFPT Raman tensors and χ⁽²⁾ with their ground state (10 atoms, 63 k-points, 432-point k-mesh for the field's response in a reduced basis, spin-polarised): 10 min on 16 vCPUs (Intel Xeon).", "PBEsol single point with band energies (10 atoms, 192 k-points, bands at 130 k-points, spin-polarised): 9 s on 16 vCPUs (Intel Xeon).", "PBEsol single point with band energies, 2 runs (10 atoms, 192 k-points, spin-polarised): 9 s (bands at 27 k-points) and 10 s (bands at 37 k-points) on 4 vCPUs (AMD EPYC).", "Together these used 4.2 vCPU-hours."]}}